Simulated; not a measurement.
{"series": "Guests put into the same voids of amorphous NbN, in which only the guest changes", "guest": "Re", "host": "amorphous NbN", "what": "One extra Re atom, put in turn into each cell's roomiest void and the roomiest that lies 4.5 Å or more from that, and the lowest way that was found out of the place in which it comes to rest. That can be the site of a host atom, which it has pushed away. These are single hops, often uphill or with neighbours moving too, and not a path across the film.", "method": "Plane-wave PAW DFT in our DFT code, in neutral cells at the host's own lattice, with a Gaussian smearing of 0.1 eV and no vibrational terms. r²SCAN relaxed the atoms to about 0.025 eV/Å, and ran climbing-image elastic bands to 0.06, at the one k-point (¼, ¼, ¼) and without the program's default test that a top has only one unstable direction. Its energies are single points with a search for lower electronic states, on a shifted 2×2×2 mesh, with a smooth cutoff centred on 510 eV, and are extrapolated to no smearing. PBEsol and RPBE have the same structures, scaled to the host's volume in that functional, with no relaxation or search of their own, so a very low barrier can come out negative. They start from r²SCAN's state, or for a foreign guest from V to Ni afresh, with a moment on it.", "search": "The learned potential PET-MAD-S 1.6 let the guest fall, up to six times, to any lower state that it found within 2 Å or behind a barrier under 0.3 eV. It then pulled it in up to 16 directions until it rested in a well 2 Å or more away, and relaxed up to six of those paths. r²SCAN ran up to four of the lowest. From r²SCAN's start, another learned potential then made bands to up to 32 points around the guest, and r²SCAN ran up to three of the lowest. Where r²SCAN met a lower start, both searches proposed again from there, for up to six rounds in all. r²SCAN's lowest band from the last start that moves the guest 1.8 Å or more is given, with any that ends in a well preferred. In 3 of the voids a like guest's result pointed to a much lower path or site, so its path, or its whole structure with this guest in its place, was tried too, with more rounds from any lower start. ", "definitions": "The solution energy is the cell's with the guest, less the host's and that of an atom of the guest's element. Where the host relaxed to a lower state once the guest was taken out, that state is the reference (host_settled_by_eV). The barrier is the path's top over its start, and the top over the element is the sum of those two. Any settling of the glass along the path counts in its top and end. An element's reference is its crystal, relaxed in each functional: hexagonal close-packed Re. A rate is (kT/h) exp(−barrier/kT), with that prefactor assumed, for a guest that is already at the start. It ignores the hop back, and so is no rate of diffusion. Neighbours lie within 0.45 Å of the sum of the two covalent radii. Charges and volumes are Bader's, and are null where the program warned of unstable basins at or beside the guest, and for Be, whose charges proved erratic. Moments are Hirshfeld's, and in a host that is otherwise no magnet a small one on the cell alone may be an artefact. atoms_near lists those within 3.6 Å of the guest, by their x, y and z from it in Å. band is at the one k-point, and gives each image's distance of the guest from its start in Å, and its energy in eV. Of the other bands, an unfinished one was usually stopped as too high, so its top is no saddle, and one to no well ends under 0.05 eV below its top. band's_warnings are the program's own codes. estimated_change_at_a_relaxed_volume_eV comes from the pressures and the bulk modulus, and isn't included in any value.", "lab_check": "This missed its check. It rests on three loose measurements of Cu's activation energy, with a mark of 25% on average. The last probably includes the energy of solution, and our mean top over the element is 58% under it. We found no value that we could use for amorphous Ta–N, Ta–Si–N, Ti–Si–N, W–N or a carbide. In 32 scored cases in metallic glasses the same barrier was on average 53% off, and too low in all. So these single hops' barriers and rates shouldn't be taken for those of long-range diffusion. No solution energy was checked.", "known_errors": "Sites differ, so in nitrides and carbides a case's mean solution energy has a standard error of about 0.24 eV (34% of its typical size), and its mean barrier one of 0.23 eV (18%). In other hosts those are 0.16 eV (26%) and 0.18 eV (16%). A missed path leaves a barrier too high, and a missed site leaves a solution energy too high and usually its barrier too low. A settling of the glass that no run exposed counts as binding, and leaves a solution energy too low. The later rounds of the search lowered the first round's top by over 0.1 eV in 161 of 791 voids. In 5% of hops the motion across the top is chiefly the host's, so the barrier of the guest's own step may differ. In 15 cases, a search twice as hard from another seed moved 90 solution energies by a mean of 0.24 eV (31% of their mean size): 22 down and 14 up by over 0.1 eV, and at worst by 2.0. It moved 88 barriers by a mean of 0.29 eV (22% of their mean size): 22 down and 24 up by over 0.1 eV, and at worst by 2.5. It moved those 15 cases' mean barriers by a mean of 0.16 eV (12% of their mean size). Going from the one k-point to the mesh moved 1309 barriers of voids and vacancies by a mean of 0.05 eV (5% of their mean size), and a 3×3×3 mesh then moved 16 voids' barriers by a mean of 0.02 eV (1% of their mean size). VASP's r²SCAN, on the same structures, differed from 23 barriers by a mean of 0.005 eV (0.5% of their mean size). The test of a top's order left 13 voids' barriers unchanged, 12 of them in metallic glasses. Three more, in trial cells of nitrides, gave no comparison, as the repeat found a lower start. No larger cell was tried.", "the_host": {"cells": "3 periodic cells with no surface, chosen from four or five for a low energy and no strong Bragg peak, though so small a cell can be partly ordered or demixed. Learned potentials quenched them from the melt (NEP89, under 1 GPa, at about 100 K/ps; PET-MAD-S 1.6 at about 200 K/ps), with springs to keep hot anions from pairing. The learned PET-MAD-S 1.6 annealed each briefly and kept whichever of 500 or more local disturbances, swaps of unlike atoms among them, lowered it, and r²SCAN relaxed it to about zero stress. Such a glass can still settle further, and a deposited film can be more porous, less pure or crystalline.", "atoms_in_a_cell": {"N": 56, "Nb": 56}, "in_r²SCAN_without_spin": {"density_g_cm3": 7.47, "one_cell's_rough_bulk_modulus_GPa": 240, "states_at_the_Fermi_level_per_eV_and_atom": 0.36, "mean_Bader_charges_e": {"N": -1.64, "Nb": 1.64}}}, "over_the_voids": {"solution_energy_eV": {"count": 6, "mean": {"r²SCAN": 0.97, "PBEsol": 0.7, "RPBE": 1.09}, "r²SCAN's_standard_error": 0.17, "methods'_agreement_beyond_0.05_eV": {"on_each_member's_sign": {"agree": 5, "disagree": 0, "too_close_to_tell": 1}, "on_each_pair's_order": {"agree": 11, "disagree": 1, "too_close_to_tell": 3}}}, "barrier_eV": {"count": 6, "mean": {"r²SCAN": 2.09, "PBEsol": 1.97, "RPBE": 1.87}, "r²SCAN's_standard_error": 0.35, "methods'_agreement_beyond_0.05_eV": {"on_each_member's_sign": {"agree": 6, "disagree": 0}, "on_each_pair's_order": {"agree": 13, "disagree": 0, "too_close_to_tell": 2}}}, "top_over_the_element_eV": {"count": 6, "mean": {"r²SCAN": 3.06, "PBEsol": 2.67, "RPBE": 2.96}, "r²SCAN's_range": [2.12], "r²SCAN's_standard_error": 0.41, "methods'_agreement_beyond_0.05_eV": {"on_each_member's_sign": {"agree": 6, "disagree": 0}, "on_each_pair's_order": {"agree": 12, "disagree": 2, "too_close_to_tell": 1}}}}, "voids": [{"cell": 1, "solution_energy_eV": {"r²SCAN": 1.06, "PBEsol": 0.74, "RPBE": 1.22}, "barrier_eV": {"r²SCAN": 2.8, "PBEsol": 2.53, "RPBE": 2.52}, "top_over_the_element_eV": {"r²SCAN": 3.86, "PBEsol": 3.27, "RPBE": 3.73}, "end_over_start_eV": {"r²SCAN": 2.07, "PBEsol": 1.88, "RPBE": 1.93}, "log10_of_the_hop's_rate_per_s": {"100 °C": {"r²SCAN": -24.9, "PBEsol": -21.3, "RPBE": -21.1, "spread": 3.8}, "400 °C": {"r²SCAN": -7.8, "PBEsol": -5.8, "RPBE": -5.7, "spread": 2.1}}, "in_r²SCAN": {"start's_distance_from_the_void_Å": 0.2, "at_the_start": {"neighbours": {"N": {"count": 4, "shortest_Å": 2.04, "mean_Å": 2.1}, "Nb": {"count": 10, "shortest_Å": 2.69, "mean_Å": 2.94}}, "charge_e": 0.4, "volume_Å³": 14.8, "moment_μB": 0.0}, "host_atoms_displaced_over_1_Å_at_the_start": {}, "rise_in_the_cell's_pressure_on_insertion_GPa": 1.12, "estimated_change_at_a_relaxed_volume_eV": {"solution_energy": -0.03, "barrier": -0.05}, "at_the_top": {"neighbours": {"N": {"count": 4, "shortest_Å": 1.97, "mean_Å": 2.07}, "Nb": {"count": 9, "shortest_Å": 2.51, "mean_Å": 3.07}}, "charge_e": 0.77, "volume_Å³": 16.7, "moment_μB": 0.0}, "moving_most_across_the_top": "the guest", "at_the_end": {"neighbours": {"N": {"count": 5, "shortest_Å": 2.0, "mean_Å": 2.15}, "Nb": {"count": 8, "shortest_Å": 2.54, "mean_Å": 2.94}}, "charge_e": 0.75, "volume_Å³": 15.1, "moment_μB": 0.0}, "jump_Å": 2.67, "neighbours_left_behind": 9, "other_atoms_that_moved_over_1_Å": ["Nb 1.9", "N 1.4"], "band": [[0.0, 0.0], [0.3, 0.01], [0.3, 0.16], [0.4, 0.93], [0.5, 1.36], [1.0, 1.93], [1.4, 1.86], [1.7, 2.0], [2.1, 2.8], [2.5, 2.28], [2.7, 2.08]], "other_bands'_tops_eV": ["2.80", "4.55 (unfinished)", "4.61 (unfinished)"], "proposed_paths_that_gave_no_band": 1, "moved_with_spin": false, "rise_in_the_cell's_pressure_from_start_to_top_GPa": 0.85}}, {"cell": 1, "doubts": ["Some of these results are doubtful; see the notes after them."], "solution_energy_eV": {"PBEsol": 1.14, "RPBE": 1.34}, "barrier_eV": {"PBEsol": 2.99, "RPBE": 2.94}, "top_over_the_element_eV": {"PBEsol": 4.13, "RPBE": 4.29}, "end_over_start_eV": {"PBEsol": 1.11, "RPBE": 1.32}, "log10_of_the_hop's_rate_per_s": {"100 °C": {"r²SCAN": -32.0, "PBEsol": -27.6, "RPBE": -26.9, "spread": 5.1}, "400 °C": {"r²SCAN": -11.7, "PBEsol": -9.3, "RPBE": -8.9, "spread": 2.8}}, "in_r²SCAN": {"start's_distance_from_the_void_Å": 0.3, "at_the_start": {"neighbours": {"N": {"count": 4, "shortest_Å": 2.05, "mean_Å": 2.12}, "Nb": {"count": 9, "shortest_Å": 2.68, "mean_Å": 2.89}}, "charge_e": 0.43, "volume_Å³": 14.9, "moment_μB": 0.0}, "host_atoms_displaced_over_1_Å_at_the_start": {}, "rise_in_the_cell's_pressure_on_insertion_GPa": 2.61, "estimated_change_at_a_relaxed_volume_eV": {"solution_energy": -0.12, "barrier": -0.03}, "at_the_top": {"neighbours": {"N": {"count": 4, "shortest_Å": 2.03, "mean_Å": 2.06}, "Nb": {"count": 7, "shortest_Å": 2.58, "mean_Å": 2.91}}, "charge_e": 0.81, "volume_Å³": 15.5, "moment_μB": 0.0, "atoms_near": "N -1.77 0.97 -0.24; N -0.66 -1.91 -0.33; N 1.38 1.24 -0.90; N 0.81 -0.70 1.79; Nb 1.51 -2.06 0.34; Nb 2.35 0.76 0.85; Nb -0.32 2.44 -0.94; Nb -2.75 -0.87 -0.17; Nb 0.90 -1.83 -2.30; Nb -1.24 -2.32 1.83; N -0.70 1.64 2.82; N 2.73 -1.47 -1.41; Nb -2.09 2.29 1.40; N -0.88 1.67 -2.96"}, "moving_most_across_the_top": "Nb, 3.1 Å from the guest", "at_the_end": {"neighbours": {"N": {"count": 5, "shortest_Å": 2.05, "mean_Å": 2.13}, "Nb": {"count": 7, "shortest_Å": 2.59, "mean_Å": 2.94}}, "charge_e": 1.18, "volume_Å³": 13.4, "moment_μB": 0.0}, "jump_Å": 3.05, "neighbours_left_behind": 8, "other_atoms_that_moved_over_1_Å": ["Nb 2.6"], "band": [[0.0, 0.0], [0.4, 0.73], [0.9, 2.78], [1.4, 3.42], [0.9, 2.72], [0.8, 2.59], [1.2, 2.81], [2.4, 2.72], [2.4, 3.07], [3.0, 2.58], [3.0, 1.59]], "band's_warnings": ["neb_end_point"], "other_bands'_tops_eV": ["3.47", "3.51", "3.51", "4.16 (unfinished)", "4.30 (unfinished)"], "moved_with_spin": false, "rise_in_the_cell's_pressure_from_start_to_top_GPa": 0.35}, "notes_on_the_results": {"doubts": ["The motion across the top is chiefly that of other atoms, so the barrier of the hopping atom's own step may differ."]}}, {"cell": 2, "doubts": ["Some of these results are doubtful; see the notes after them."], "solution_energy_eV": {"r²SCAN": 0.92, "PBEsol": 0.66, "RPBE": 1.11}, "barrier_eV": {"r²SCAN": 1.21, "PBEsol": 1.55, "RPBE": 1.08}, "top_over_the_element_eV": {"r²SCAN": 2.12, "PBEsol": 2.21, "RPBE": 2.19}, "end_over_start_eV": {"r²SCAN": 0.23, "PBEsol": 0.2, "RPBE": 0.16}, "log10_of_the_hop's_rate_per_s": {"100 °C": {"r²SCAN": -3.4, "PBEsol": -8.1, "RPBE": -1.7, "spread": 6.4}, "400 °C": {"r²SCAN": 4.1, "PBEsol": 1.5, "RPBE": 5.1, "spread": 3.6}}, "host_settled_by_eV": {"r²SCAN": 0.33}, "in_r²SCAN": {"start's_distance_from_the_void_Å": 0.9, "at_the_start": {"neighbours": {"N": {"count": 4, "shortest_Å": 2.03, "mean_Å": 2.13}, "Nb": {"count": 9, "shortest_Å": 2.7, "mean_Å": 2.93}}, "charge_e": 0.37, "volume_Å³": 16.3, "moment_μB": 0.0}, "host_atoms_displaced_over_1_Å_at_the_start": {"N": 1}, "rise_in_the_cell's_pressure_on_insertion_GPa": 1.13, "estimated_change_at_a_relaxed_volume_eV": {"solution_energy": 0.06, "barrier": 0.01}, "at_the_top": {"neighbours": {"N": {"count": 4, "shortest_Å": 2.0, "mean_Å": 2.21}, "Nb": {"count": 8, "shortest_Å": 2.59, "mean_Å": 2.96}}, "charge_e": 0.38, "volume_Å³": 17.4, "moment_μB": 0.0}, "moving_most_across_the_top": "the guest", "at_the_end": {"neighbours": {"N": {"count": 3, "shortest_Å": 1.96, "mean_Å": 2.08}, "Nb": {"count": 9, "shortest_Å": 2.56, "mean_Å": 3.01}}, "charge_e": 0.18, "volume_Å³": 18.0, "moment_μB": 0.0}, "jump_Å": 2.77, "neighbours_left_behind": 7, "other_atoms_that_moved_over_1_Å": ["Nb 2.1"], "band": [[0.0, 0.0], [0.6, 0.42], [1.0, 0.95], [1.5, 1.17], [1.8, 1.29], [2.1, 1.06], [2.2, 0.92], [2.3, 1.07], [2.5, 0.65], [2.6, 0.47], [2.8, 0.32]], "other_bands'_tops_eV": ["2.01", "3.17", "3.39 (unfinished)", "3.40 (unfinished)", "4.69 (unfinished)"], "moved_with_spin": false, "rise_in_the_cell's_pressure_from_start_to_top_GPa": 1.34}, "notes_on_the_results": {"doubts": ["The host settled by 0.3 eV around this guest, so its cell is no longer quite the one that other guests met."]}}, {"cell": 2, "took_the_site_of_a_host_atom": "Nb", "doubts": ["Some of these results are doubtful; see the notes after them."], "solution_energy_eV": {"r²SCAN": 1.15, "PBEsol": 1.03, "RPBE": 1.23}, "barrier_eV": {"r²SCAN": 1.82, "PBEsol": 1.53, "RPBE": 1.64}, "top_over_the_element_eV": {"r²SCAN": 2.97, "PBEsol": 2.56, "RPBE": 2.87}, "end_over_start_eV": {"r²SCAN": 1.81, "PBEsol": 1.69, "RPBE": 1.65}, "log10_of_the_hop's_rate_per_s": {"100 °C": {"r²SCAN": -11.7, "PBEsol": -7.7, "RPBE": -9.3, "spread": 4.0}, "400 °C": {"r²SCAN": -0.5, "PBEsol": 1.7, "RPBE": 0.9, "spread": 2.2}}, "host_settled_by_eV": {"r²SCAN": 1.02}, "in_r²SCAN": {"start's_distance_from_the_void_Å": 2.1, "at_the_start": {"neighbours": {"N": {"count": 2, "shortest_Å": 2.1, "mean_Å": 2.12}, "Nb": {"count": 9, "shortest_Å": 2.74, "mean_Å": 2.97}}, "charge_e": -0.3, "volume_Å³": 20.5, "moment_μB": 0.0}, "host_atoms_displaced_over_1_Å_at_the_start": {"Nb": 1}, "rise_in_the_cell's_pressure_on_insertion_GPa": 1.35, "estimated_change_at_a_relaxed_volume_eV": {"solution_energy": 0.0, "barrier": -0.01}, "at_the_top": {"neighbours": {"N": {"count": 4, "shortest_Å": 2.01, "mean_Å": 2.19}, "Nb": {"count": 9, "shortest_Å": 2.63, "mean_Å": 2.98}}, "charge_e": 0.33, "volume_Å³": 17.9, "moment_μB": 0.0}, "moving_most_across_the_top": "Nb, 2.9 Å from the guest", "at_the_end": {"neighbours": {"N": {"count": 3, "shortest_Å": 1.98, "mean_Å": 2.04}, "Nb": {"count": 8, "shortest_Å": 2.52, "mean_Å": 2.83}}, "charge_e": 0.12, "volume_Å³": 18.5, "moment_μB": 0.0}, "jump_Å": 2.1, "neighbours_left_behind": 6, "other_atoms_that_moved_over_1_Å": [], "band": [[0.0, 0.0], [0.3, 0.08], [0.7, 0.91], [1.1, 1.14], [1.5, 1.81], [1.6, 1.77], [1.9, 1.72], [2.1, 1.43], [2.1, 1.62]], "band's_warnings": ["neb_end_point"], "other_bands'_tops_eV": ["1.81", "1.89", "3.21 (unfinished)", "6.22 (unfinished)"], "moved_with_spin": false, "rise_in_the_cell's_pressure_from_start_to_top_GPa": 0.34}, "notes_on_the_results": {"doubts": ["The end lies under 0.05 eV below the top, on the band or in the single points, so the guest may fall straight back.", "The host settled by 1.0 eV around this guest, so its cell is no longer quite the one that other guests met."]}}, {"cell": 3, "doubts": ["Some of these results are doubtful; see the notes after them."], "solution_energy_eV": {"r²SCAN": 1.17, "PBEsol": 0.67, "RPBE": 1.22}, "end_over_start_eV": {"PBEsol": 1.09, "RPBE": 0.85}, "log10_of_the_hop's_rate_per_s": {"100 °C": {"r²SCAN": -2.9, "PBEsol": -3.2, "RPBE": -1.7, "spread": 1.5}, "400 °C": {"r²SCAN": 4.4, "PBEsol": 4.2, "RPBE": 5.0, "spread": 0.8}}, "in_r²SCAN": {"start's_distance_from_the_void_Å": 1.4, "at_the_start": {"neighbours": {"N": {"count": 3, "shortest_Å": 2.1, "mean_Å": 2.13}, "Nb": {"count": 8, "shortest_Å": 2.63, "mean_Å": 2.96}}, "charge_e": 0.01, "volume_Å³": 18.9, "moment_μB": 0.0}, "host_atoms_displaced_over_1_Å_at_the_start": {"N": 1, "Nb": 2}, "rise_in_the_cell's_pressure_on_insertion_GPa": 0.81, "estimated_change_at_a_relaxed_volume_eV": {"solution_energy": -0.02, "barrier": 0.0}, "at_the_top": {"neighbours": {"N": {"count": 2, "shortest_Å": 2.0, "mean_Å": 2.04}, "Nb": {"count": 9, "shortest_Å": 2.56, "mean_Å": 2.92}}, "charge_e": -0.19, "volume_Å³": 17.6, "moment_μB": 0.0}, "moving_most_across_the_top": "N, 4.7 Å from the guest", "at_the_end": {"neighbours": {"N": {"count": 2, "shortest_Å": 1.92, "mean_Å": 2.0}, "Nb": {"count": 10, "shortest_Å": 2.58, "mean_Å": 3.01}}, "charge_e": 0.0, "volume_Å³": 17.4, "moment_μB": 0.0}, "jump_Å": 2.57, "neighbours_left_behind": 5, "other_atoms_that_moved_over_1_Å": ["Nb 1.1"], "band": [[0.0, 0.0], [0.1, 0.19], [0.6, 0.34], [1.2, 1.01], [1.6, 0.9], [1.7, 1.14], [1.9, 0.96], [2.3, 0.93], [2.4, 0.9], [2.5], [2.6, 0.98]], "other_bands'_tops_eV": ["1.65", "1.67", "2.96 (unfinished)", "2.75 (unfinished)"], "moved_with_spin": false, "rise_in_the_cell's_pressure_from_start_to_top_GPa": -0.06}, "notes_on_the_results": {"doubts": ["The motion across the top is chiefly that of other atoms, so the barrier of the hopping atom's own step may differ."]}}, {"cell": 3, "took_the_site_of_a_host_atom": "Nb", "doubts": ["Some of these results are doubtful; see the notes after them."], "solution_energy_eV": {"PBEsol": -0.04, "RPBE": 0.44}, "barrier_eV": {"r²SCAN": 2.21, "PBEsol": 2.03, "RPBE": 1.97}, "top_over_the_element_eV": {"r²SCAN": 2.39, "PBEsol": 1.99, "RPBE": 2.4}, "end_over_start_eV": {"r²SCAN": 2.17, "PBEsol": 2.0, "RPBE": 1.95}, "log10_of_the_hop's_rate_per_s": {"100 °C": {"r²SCAN": -16.9, "PBEsol": -14.5, "RPBE": -13.7, "spread": 3.2}, "400 °C": {"r²SCAN": -3.4, "PBEsol": -2.0, "RPBE": -1.6, "spread": 1.8}}, "host_settled_by_eV": {"r²SCAN": 0.63}, "in_r²SCAN": {"start's_distance_from_the_void_Å": 2.5, "at_the_start": {"neighbours": {"N": {"count": 3, "shortest_Å": 2.08, "mean_Å": 2.18}, "Nb": {"count": 7, "shortest_Å": 2.62, "mean_Å": 2.92}}, "charge_e": -0.14, "volume_Å³": 20.0, "moment_μB": 0.0, "atoms_near": "N 1.98 0.42 -0.47; N -0.85 1.77 -1.02; N -2.21 -0.25 0.23; Nb -1.42 -0.50 2.14; Nb 2.05 -0.58 1.57; Nb 0.23 -2.67 0.43; Nb -2.15 0.15 -1.83; Nb 2.14 -1.49 -1.42; N -0.60 -0.19 -3.06; Nb 0.08 3.23 0.05; Nb 0.18 1.95 -2.85"}, "host_atoms_displaced_over_1_Å_at_the_start": {"N": 3, "Nb": 1}, "rise_in_the_cell's_pressure_on_insertion_GPa": 0.41, "estimated_change_at_a_relaxed_volume_eV": {"solution_energy": -0.02, "barrier": -0.07}, "at_the_top": {"neighbours": {"N": {"count": 3, "shortest_Å": 2.03, "mean_Å": 2.06}, "Nb": {"count": 8, "shortest_Å": 2.56, "mean_Å": 2.93}}, "charge_e": 0.21, "volume_Å³": 18.4, "moment_μB": 0.0}, "moving_most_across_the_top": "N, 2.8 Å from the guest", "at_the_end": {"neighbours": {"N": {"count": 3, "shortest_Å": 2.02, "mean_Å": 2.08}, "Nb": {"count": 8, "shortest_Å": 2.61, "mean_Å": 2.85}}, "charge_e": 0.08, "volume_Å³": 18.0, "moment_μB": 0.0}, "jump_Å": 2.15, "neighbours_left_behind": 5, "other_atoms_that_moved_over_1_Å": [], "band": [[0.0, 0.0], [0.1, 0.18], [0.7], [1.3, 1.96], [1.7, 1.52], [1.9, 2.19], [2.1, 2.13]], "other_bands'_tops_eV": ["2.19", "2.21", "3.11 (unfinished)", "4.15 (unfinished)"], "moved_with_spin": false, "rise_in_the_cell's_pressure_from_start_to_top_GPa": 0.87}, "notes_on_the_results": {"doubts": ["The end lies under 0.05 eV below the top, on the band or in the single points, so the guest may fall straight back.", "The host settled by 0.6 eV around this guest, so its cell is no longer quite the one that other guests met."]}}], "run_times": ["a search for paths on the learned potential PET-MAD-S 1.6 (113 atoms): 3,753 s on 16 vCPUs (AMD EPYC).", "r²SCAN relaxations and elastic bands in our DFT code, for a guest in a void, 25 runs (113 atoms): 13 to 163 s each on one H100.", "searches for saddles and their ends with a learned potential, and not DFT, 11 runs (113 atoms): 68 to 156 s each on one shared H100.", "searches for lower electronic states, and single points in r²SCAN, PBEsol and RPBE, in our DFT code, 9 runs (112 to 113 atoms): 28 to 86 s each on one H100.", "a search for paths on the learned potential PET-MAD-S 1.6, 5 runs (113 atoms): 1,135 to 1,698 s each on 4 vCPUs (AMD EPYC, Intel Xeon).", "r²SCAN relaxation of an element's crystal in our DFT code (2 atoms): 13 s on 8 vCPUs (AMD EPYC).", "PBEsol relaxation of an element's crystal in our DFT code (2 atoms): 9 s on 8 vCPUs (AMD EPYC).", "RPBE relaxation of an element's crystal in our DFT code (2 atoms): 10 s on 8 vCPUs (AMD EPYC).", "searches for lower electronic states, and single points in r²SCAN, PBEsol and RPBE, in our DFT code, 3 runs (112 atoms): 28 to 33 s each on one H200."]}